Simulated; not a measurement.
{"formula": "Y4BiSe3", "space_group": "Cmmm", "property": "Bader charges", "method": {"name": "r²SCAN+rVV10, with Bader's analysis of the density", "program": "our DFT code", "known_error": "In our tests on over 100 crystals, our DFT code's and VASP's mean charges of an element differed by 0.01 e in the median, and by about 0.3 e at most, in perchlorates, where our DFT code's match a calculation with all the electrons."}, "notes": ["Sites are numbered by element in the order of the structure's list, and are given only where an element's atoms differ by 0.05 e or more.", "A Bader charge is not an oxidation state: in a salt it's usually smaller, and in an alloy it also counts how the atoms share the space.", "Our own script averages the atoms' charges, and gives any maximum of the density on a bond between two like atoms of a non-metal or metalloid to those atoms.", "Electrons between the atoms, as in an electride, count as an atom's unless the density has a maximum there.", "The values leave out spin–orbit coupling."], "values": {"mean_charges_e": {"Y": 1.69, "Bi": -1.74, "Se": -1.67}, "charges_of_unlike_sites_e": {"Se1": -1.78, "Se2": -1.62}, "mean_basin_volumes_Å3": {"Y": 16.5, "Bi": 40.8, "Se": 32.4}}, "structure": {"cell": {"a": 8.353, "b": 11.767, "c": 4.149}, "sites": [["Y", "4g", 0.2307, 0, 0], ["Y", "4j", 0, 0.2409, 0.5], ["Bi", "2c", 0.5, 0, 0.5], ["Se", "2d", 0, 0, 0.5], ["Se", "4e", 0.25, 0.25, 0]], "relaxed_in": "r²SCAN+rVV10", "starting_structure": "a calculated one from the Alexandria database"}, "ground_state": {"method": "r²SCAN+rVV10", "program": "our DFT code", "energy_above_hull_meV_per_atom": 24, "magnetic_order": "none"}, "run_times": {"this_property": ["Our DFT code, r²SCAN+rVV10 single point with Bader charges (8 atoms, 432 k-points): 30 s on 4 vCPUs (AMD EPYC)."]}}